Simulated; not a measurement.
{"formula": "La4AuGa12", "space_group": "Im-3m", "property": "electric field gradients and quadrupole couplings", "method": {"name": "r²SCAN", "program": "dft", "known_error": "In our tests on 74 crystals, 83 quadrupole couplings of various elements lay typically 10% from the measured ones, and within 25% four times in five, though small ones can be far off."}, "notes": ["The gradients are for atoms at rest. Vzz is the tensor's principal value of largest size. A coupling is the size of eQVzz/h, for the isotope's tabulated quadrupole moment Q (Stone, IAEA, INDC(NDS)-0833, 2021). A site's number counts its element's sites in the structure's order.", "Spin–orbit coupling is left out, which can move the gradients at and beside Au. In our tests it moved some heavy elements' by next to nothing, and Bi's in Bi₂Se₃ by over half."], "caution": "Some of these results are doubtful; see the notes after them.", "structure": {"cell": {"a": 8.927}, "sites": [["La", "8c", 0.25, 0.25, 0.25], ["Au", "2a", 0, 0, 0], ["Ga", "12d", 0.25, 0, 0.5], ["Ga", "12e", 0.309, 0, 0]], "relaxed_in": "r²SCAN", "starting_structure": "a calculated one from the Alexandria database"}, "values": {"sites": {"La": {"Vzz_1e21_V_per_m2": 7.93, "asymmetry": 0.0, "isotope": "139La", "quadrupole_coupling_size_MHz": 39.5, "highest_NQR_line_MHz": 8.46}, "Au": {"Vzz_1e21_V_per_m2": 0.0}, "Ga1": {"Vzz_1e21_V_per_m2": 5.5, "asymmetry": 0.0, "Vzz_axis": "along ⟨100⟩", "isotope": "69Ga", "quadrupole_coupling_size_MHz": 22.7, "highest_NQR_line_MHz": 11.4}, "Ga2": {"Vzz_1e21_V_per_m2": 3.05, "asymmetry": 0.0, "Vzz_axis": "along ⟨100⟩ (towards a neighbouring Au)", "isotope": "69Ga", "quadrupole_coupling_size_MHz": 12.6, "highest_NQR_line_MHz": 6.31}}}, "ground_state": {"method": "r²SCAN", "program": "dft", "energy_above_hull_meV_per_atom": 95, "magnetic_order": "none"}, "notes_on_the_results": {"notes": ["By Löwdin's projections, Ga1's p orbital along the axis of Vzz holds 0.58 electrons, and the two across it 0.70 each on average; Ga2's p orbital along the axis of Vzz holds 0.69 electrons, and the two across it 0.68 each on average. These counts move charge from anions to cations, so they compare only between sites with like neighbours, and to about 0.03 electron. In our tests an imbalance of under 0.2 electron followed the gradient poorly.", "At La, a coarser mesh of k-points may change the gradient by up to a quarter, or by 0.04 × 10²¹ V/m² where it is small."]}, "run_times": {"this_property": ["r²SCAN single point with electric field gradients (17 atoms, 500 k-points): 11 s on 16 vCPUs (AMD EPYC).", "r²SCAN single point with electric field gradients (17 atoms, 7×7×7 k-mesh): 35 s on 4 vCPUs (Intel Xeon).", "r²SCAN single point (17 atoms, 7×7×7 k-mesh): 50 s on 4 vCPUs (Intel Xeon).", "Together these used 8.6 vCPU-minutes."]}}